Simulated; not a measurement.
{"formula": "SrFe(PO4)F2", "space_group": "P2_1/c", "property": "effective masses", "method": {"name": "r²SCAN+U without spin–orbit coupling or phonons, as the bare bands' conductivity masses, averaged over each edge's carriers at 300 K", "program": "The DFT code and BoltzTraP2 26.3.1"}, "notes": ["A carrier's mass is the harmonic mean over directions.", "The distance to the next band is the least at one k-point, among the states within 0.1 eV of the edge.", "The moments are held in their order, which a real crystal may have lost at 300 K. Another order, even of nearly the same energy, can halve or double a heavy mass.", "Values are capped at 50 mₑ. A heavier mass is only rough, and the interpolation's noise can make it far too light.", "These masses can depend strongly on the U, and with the same U two codes differed by a quarter in one of our tests. Real carriers in such a crystal may hop as small polarons, which are left out.", "The remaining notes are on the crystal's structure and ground state.", "In our tests on oxides, the gap in r²SCAN with a U missed measured ones by 0.5 eV on average, and was about as often too wide as too narrow.", "r²SCAN+U can choose the wrong magnetic order, or give one to a crystal that really has none."], "caution": "Some of these results are doubtful; see the notes after them.", "structure": {"cell": {"a": 5.212, "b": 12.235, "c": 7.761, "beta": 117.8}, "sites": [["Sr", "4e", 0.1458, 0.2056, 0.6877], ["Fe", "2a", 0, 0, 0], ["Fe", "2d", 0.5, 0, 0.5], ["P", "4e", 0.3691, 0.6153, 0.3044], ["O", "4e", 0.2213, 0.6026, 0.4345], ["O", "4e", 0.2638, 0.7195, 0.1869], ["O", "4e", 0.2964, 0.1224, 0.0566], ["O", "4e", 0.3146, 0.5144, 0.1715], ["F", "4e", 0.1621, 0.5585, 0.7714], ["F", "4e", 0.3304, 0.1454, 0.4473]], "relaxed_in": "r²SCAN+U (U = 2.5 eV on Fe)", "starting_structure": "a measured one from the Crystallography Open Database"}, "values": {"electron_mass_mₑ": "over 50", "electron_masses_by_direction_mₑ": {"at 9° from c": "over 50", "at 9° from the normal to the bc plane": "over 50", "along b": "over 50"}, "electron_density_of_states_mass_mₑ": 26, "effective_density_of_conduction_states_at_300_K_per_cm3": 3.3e+21, "distance_to_the_next_conduction_band_of_its_spin_eV": 0.0, "hole_mass_mₑ": 5.2, "hole_masses_by_direction_mₑ": {"along [10−1]": 3.1, "along b": 5.4, "at 24° from [101]": 16}, "hole_density_of_states_mass_mₑ": 4.8, "effective_density_of_valence_states_at_300_K_per_cm3": 2.6e+20, "distance_to_the_next_valence_band_of_its_spin_eV": 0.0}, "ground_state": {"method": "r²SCAN+U", "program": "dft", "energy_above_hull_meV_per_atom": 0, "magnetic_order": "antiferromagnetic"}, "notes_on_the_results": {"notes": ["Electrons: 96 mₑ at 9° from c, 210 at 9° from the normal to the bc plane and 1200 along b, with a harmonic mean of 190. Their density-of-states mass, with all bands and valleys, is 25.8 mₑ. At the edge's own wavevector, the next band of its spin lies 0.01 eV higher. Among the states within 0.1 eV of the edge, that vertical distance falls to zero.", "The magnetic cell is twice as large as the crystal's primitive cell. That folds the bands, so the next band can be the same one, brought from another wavevector."], "on_the_method": {"known_error": "We have no test on magnets or on bands as narrow as its electrons' and holes', whose masses depend strongly on the functional and the U, and whose real carriers often hop as small polarons."}}, "run_times": {"this_property": ["r²SCAN+U single point with band energies, 7 runs (72 atoms, 54 k-points, spin-polarised): from 2.8 min (bands at 24 k-points) to 11 min (bands at 152 k-points) on 16 vCPUs (AMD EPYC), summing to 59 min.", "BoltzTraP2, band interpolation and Boltzmann transport (72 atoms, 44 bands, 243 irreducible k-points): 7 s on 4 vCPUs (Intel Xeon).", "Together these used 16 vCPU-hours."]}}